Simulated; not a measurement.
{"material": "amorphous Ga₂O₃ on GaN", "family": "amorphous insulators on GaN and silicon carbide", "design": {"channel": "GaN", "host": "Ga", "guest": null, "share": 0.1, "nitrogen": 0}, "what": "one periodic stack of amorphous Ga₂O₃ and GaN(0001), with two interfaces", "formula": "Ga172H18N120O87", "method": "Quenched from the melt with the learned potential PET-MAD, and partly relaxed in r²SCAN with the channel's inner planes held. The barriers use this stack's line-up, HSE06 edges for the channel, and dielectric-dependent PBE0 edges for the vibrating glass. The channel is two mirrored halves, whose backs are capped with hydrogen and face each other across a gap.", "check_against_measurements": {"summary": "Barriers for holes were compared with 18 photoemission values from three groups, mostly of simple oxides on GaN. A change of insulator within one group's values was 0.63 eV off, against 1.03 eV for predicting no change, but among the metal oxides alone it was hardly better than predicting no change. Barriers for electrons failed the same check (1.6 eV off, no better than no change), and oxynitrides, the interface's own dipole and the other properties are unchecked.", "properties": {"barrier for holes": {"bar": "missed, with an error in a change of 0.63 eV, where 0.5 was allowed and predicting no change gives 1.03", "least_change_taken_as_resolved": "0.65 eV"}}, "failed": {"barrier for electrons": "an error in a change of 1.63 eV, against a bar of 0.50 and 1.60 for predicting no change"}}, "caveats": ["The hybrid's gaps of these glasses can miss those of real films by about 2 eV either way. Silica's is 9.9 eV against a measured 8.9 (Afanas'ev and Stesmans, 2000), and MgO's barriers on GaN are 2.3 eV for holes and 0.1 for electrons, against a measured 1.2 and 2.8 (Supardan and colleagues, 2019)."], "caution": "Some of these results are doubtful; see the notes after them.", "against_photoemission": "In this design's mean, the insulator's conduction edge over the channel's valence edge is 0.14 eV below one group's measured value, and the barrier for holes is 0.17 eV below one group's measured value.", "quench_ps": 13.8, "barriers_ev": {"electrons": 0.331, "holes": 1.2}, "r2scan_gap_at_one_k_point_ev": 2.187, "largest_force_left_ev_angstrom": 0.087, "structure_from_learned_potential": {"lattice_angstrom": [[9.567, 5.524, 0.0], [-9.567, 5.524, 0.0], [0.0, 0.0, 48.199]], "sites_fractional": [["Ga", 0.0011, 0.5028, 0.582], ["Ga", 0.1723, 0.8358, 0.5817], ["Ga", 0.001, 0.9992, 0.5809], ["Ga", 0.1647, 0.3335, 0.5804], ["Ga", 0.3386, 0.6655, 0.5814], ["Ga", 0.3349, 0.1703, 0.5807], ["Ga", 0.5032, 0.5038, 0.5822], ["Ga", 0.6703, 0.8347, 0.5836], ["Ga", 0.4984, 0.9977, 0.582], ["Ga", 0.6654, 0.3332, 0.5816], ["Ga", 0.8395, 0.6726, 0.584], ["Ga", 0.8309, 0.1674, 0.5807], ["N", 0.17, 0.6659, 0.5686], ["N", 0.336, 0.0038, 0.5686], ["N", 0.1667, 0.1673, 0.568], ["N", 0.3342, 0.4975, 0.5685], ["N", 0.5049, 0.8356, 0.5686], ["N", 0.5018, 0.3369, 0.5683], ["N", 0.6715, 0.6688, 0.5692], ["N", 0.834, 0.0017, 0.5689], ["N", 0.6634, 0.1659, 0.5684], ["N", 0.8329, 0.5019, 0.5699], ["N", 0.0049, 0.8346, 0.5682], ["N", 0.9982, 0.3354, 0.5683], ["Ga", 0.1672, 0.6664, 0.5283], ["Ga", 0.3337, 0.0003, 0.5282], ["Ga", 0.1665, 0.1664, 0.5279], ["Ga", 0.3339, 0.4998, 0.5281], ["Ga", 0.5014, 0.834, 0.5284], ["Ga", 0.5003, 0.3342, 0.5281], ["Ga", 0.6678, 0.6672, 0.5288], ["Ga", 0.8329, 0.9996, 0.5284], ["Ga", 0.6657, 0.1663, 0.5281], ["Ga", 0.8333, 0.5008, 0.5288], ["Ga", 0.0005, 0.833, 0.5282], ["Ga", 0.9996, 0.3339, 0.528], ["N", 0.0, 0.5, 0.515], ["N", 0.1667, 0.8333, 0.515], ["N", 0.0, 0.0, 0.515], ["N", 0.1667, 0.3333, 0.515], ["N", 0.3333, 0.6667, 0.515], ["N", 0.3333, 0.1667, 0.515], ["N", 0.5, 0.5, 0.515], ["N", 0.6667, 0.8333, 0.515], ["N", 0.5, 0.0, 0.515], ["N", 0.6667, 0.3333, 0.515], ["N", 0.8333, 0.6667, 0.515], ["N", 0.8333, 0.1667, 0.515], ["Ga", 0.0, 0.5, 0.4743], ["Ga", 0.1667, 0.8333, 0.4743], ["Ga", 0.0, 0.0, 0.4743], ["Ga", 0.1667, 0.3333, 0.4743], ["Ga", 0.3333, 0.6667, 0.4743], ["Ga", 0.3333, 0.1667, 0.4743], ["Ga", 0.5, 0.5, 0.4743], ["Ga", 0.6667, 0.8333, 0.4743], ["Ga", 0.5, 0.0, 0.4743], ["Ga", 0.6667, 0.3333, 0.4743], ["Ga", 0.8333, 0.6667, 0.4743], ["Ga", 0.8333, 0.1667, 0.4743], ["N", 0.1667, 0.6667, 0.4611], ["N", 0.3333, 1.0, 0.4611], ["N", 0.1667, 0.1667, 0.4611], ["N", 0.3333, 0.5, 0.4611], ["N", 0.5, 0.8333, 0.4611], ["N", 0.5, 0.3333, 0.4611], ["N", 0.6667, 0.6667, 0.4611], ["N", 0.8333, 1.0, 0.4611], ["N", 0.6667, 0.1667, 0.4611], ["N", 0.8333, 0.5, 0.4611], ["N", 0.0, 0.8333, 0.4611], ["N", 1.0, 0.3333, 0.4611], ["Ga", 0.1667, 0.6667, 0.4205], ["Ga", 0.3333, 1.0, 0.4205], ["Ga", 0.1667, 0.1667, 0.4205], ["Ga", 0.3333, 0.5, 0.4205], ["Ga", 0.5, 0.8333, 0.4205], ["Ga", 0.5, 0.3333, 0.4205], ["Ga", 0.6667, 0.6667, 0.4205], ["Ga", 0.8333, 1.0, 0.4205], ["Ga", 0.6667, 0.1667, 0.4205], ["Ga", 0.8333, 0.5, 0.4205], ["Ga", 0.0, 0.8333, 0.4205], ["Ga", 1.0, 0.3333, 0.4205], ["N", 0.0, 0.5, 0.4072], ["N", 0.1667, 0.8333, 0.4072], ["N", 0.0, 0.0, 0.4072], ["N", 0.1667, 0.3333, 0.4072], ["N", 0.3333, 0.6667, 0.4072], ["N", 0.3333, 0.1667, 0.4072], ["N", 0.5, 0.5, 0.4072], ["N", 0.6667, 0.8333, 0.4072], ["N", 0.5, 0.0, 0.4072], ["N", 0.6667, 0.3333, 0.4072], ["N", 0.8333, 0.6667, 0.4072], ["N", 0.8333, 0.1667, 0.4072], ["Ga", 0.0, 0.5, 0.3666], ["Ga", 0.1667, 0.8333, 0.3666], ["Ga", 0.0, 0.0, 0.3666], ["Ga", 0.1667, 0.3333, 0.3666], ["Ga", 0.3333, 0.6667, 0.3666], ["Ga", 0.3333, 0.1667, 0.3666], ["Ga", 0.5, 0.5, 0.3666], ["Ga", 0.6667, 0.8333, 0.3666], ["Ga", 0.5, 0.0, 0.3666], ["Ga", 0.6667, 0.3333, 0.3666], ["Ga", 0.8333, 0.6667, 0.3666], ["Ga", 0.8333, 0.1667, 0.3666], ["N", 0.1667, 0.6667, 0.3533], ["N", 0.3333, 1.0, 0.3533], ["N", 0.1667, 0.1667, 0.3533], ["N", 0.3333, 0.5, 0.3533], ["N", 0.5, 0.8333, 0.3533], ["N", 0.5, 0.3333, 0.3533], ["N", 0.6667, 0.6667, 0.3533], ["N", 0.8333, 1.0, 0.3533], ["N", 0.6667, 0.1667, 0.3533], ["N", 0.8333, 0.5, 0.3533], ["N", 0.0, 0.8333, 0.3533], ["N", 1.0, 0.3333, 0.3533], ["H", 0.3333, 1.0, 0.3321], ["H", 0.1667, 0.1667, 0.3321], ["H", 0.3333, 0.5, 0.3321], ["H", 0.5, 0.8333, 0.3321], ["H", 0.6667, 0.6667, 0.3321], ["H", 0.6667, 0.1667, 0.3321], ["H", 0.8333, 0.5, 0.3321], ["H", 0.0, 0.8333, 0.3321], ["H", 1.0, 0.3333, 0.3321], ["Ga", 0.0018, 0.5016, 0.9988], ["Ga", 0.1665, 0.832, 0.0021], ["Ga", 0.9991, 0.0037, 0.0005], ["Ga", 0.1707, 0.3347, 1.0], ["Ga", 0.3336, 0.6685, 0.9999], ["Ga", 0.3318, 0.1648, 0.9999], ["Ga", 0.4993, 0.502, 0.0002], ["Ga", 0.6665, 0.8339, 0.9984], ["Ga", 0.5017, 0.0019, 0.0012], ["Ga", 0.6677, 0.3369, 0.0024], ["Ga", 0.832, 0.6659, 0.9991], ["Ga", 0.8334, 0.1684, 0.0017], ["N", 0.1671, 0.6663, 0.0142], ["N", 0.3336, 0.0005, 0.0137], ["N", 0.1677, 0.167, 0.0135], ["N", 0.3342, 0.5009, 0.0138], ["N", 0.5022, 0.8361, 0.0131], ["N", 0.4967, 0.3327, 0.013], ["N", 0.6673, 0.6673, 0.0127], ["N", 0.8325, 0.0012, 0.0138], ["N", 0.6671, 0.1693, 0.0142], ["N", 0.8351, 0.5026, 0.0138], ["N", 0.9973, 0.8344, 0.0124], ["N", 0.003, 0.3347, 0.0124], ["Ga", 0.1669, 0.666, 0.054], ["Ga", 0.3336, 0.0003, 0.0541], ["Ga", 0.1669, 0.1669, 0.0539], ["Ga", 0.3336, 0.5002, 0.0539], ["Ga", 0.5006, 0.8334, 0.0535], ["Ga", 0.499, 0.3333, 0.0538], ["Ga", 0.6671, 0.6671, 0.0534], ["Ga", 0.8329, 0.9996, 0.0539], ["Ga", 0.6667, 0.1668, 0.0544], ["Ga", 0.8345, 0.5011, 0.0539], ["Ga", 0.999, 0.8332, 0.0536], ["Ga", 0.001, 0.3342, 0.0534], ["N", 0.0, 0.5, 0.0672], ["N", 0.1667, 0.8333, 0.0672], ["N", 0.0, 0.0, 0.0672], ["N", 0.1667, 0.3333, 0.0672], ["N", 0.3333, 0.6667, 0.0672], ["N", 0.3333, 0.1667, 0.0672], ["N", 0.5, 0.5, 0.0672], ["N", 0.6667, 0.8333, 0.0672], ["N", 0.5, 0.0, 0.0672], ["N", 0.6667, 0.3333, 0.0672], ["N", 0.8333, 0.6667, 0.0672], ["N", 0.8333, 0.1667, 0.0672], ["Ga", 0.0, 0.5, 0.1078], ["Ga", 0.1667, 0.8333, 0.1078], ["Ga", 0.0, 0.0, 0.1078], ["Ga", 0.1667, 0.3333, 0.1078], ["Ga", 0.3333, 0.6667, 0.1078], ["Ga", 0.3333, 0.1667, 0.1078], ["Ga", 0.5, 0.5, 0.1078], ["Ga", 0.6667, 0.8333, 0.1078], ["Ga", 0.5, 0.0, 0.1078], ["Ga", 0.6667, 0.3333, 0.1078], ["Ga", 0.8333, 0.6667, 0.1078], ["Ga", 0.8333, 0.1667, 0.1078], ["N", 0.1667, 0.6667, 0.121], ["N", 0.3333, 1.0, 0.121], ["N", 0.1667, 0.1667, 0.121], ["N", 0.3333, 0.5, 0.121], ["N", 0.5, 0.8333, 0.121], ["N", 0.5, 0.3333, 0.121], ["N", 0.6667, 0.6667, 0.121], ["N", 0.8333, 1.0, 0.121], ["N", 0.6667, 0.1667, 0.121], ["N", 0.8333, 0.5, 0.121], ["N", 0.0, 0.8333, 0.121], ["N", 1.0, 0.3333, 0.121], ["Ga", 0.1667, 0.6667, 0.1617], ["Ga", 0.3333, 1.0, 0.1617], ["Ga", 0.1667, 0.1667, 0.1617], ["Ga", 0.3333, 0.5, 0.1617], ["Ga", 0.5, 0.8333, 0.1617], ["Ga", 0.5, 0.3333, 0.1617], ["Ga", 0.6667, 0.6667, 0.1617], ["Ga", 0.8333, 1.0, 0.1617], ["Ga", 0.6667, 0.1667, 0.1617], ["Ga", 0.8333, 0.5, 0.1617], ["Ga", 0.0, 0.8333, 0.1617], ["Ga", 1.0, 0.3333, 0.1617], ["N", 0.0, 0.5, 0.1749], ["N", 0.1667, 0.8333, 0.1749], ["N", 0.0, 0.0, 0.1749], ["N", 0.1667, 0.3333, 0.1749], ["N", 0.3333, 0.6667, 0.1749], ["N", 0.3333, 0.1667, 0.1749], ["N", 0.5, 0.5, 0.1749], ["N", 0.6667, 0.8333, 0.1749], ["N", 0.5, 0.0, 0.1749], ["N", 0.6667, 0.3333, 0.1749], ["N", 0.8333, 0.6667, 0.1749], ["N", 0.8333, 0.1667, 0.1749], ["Ga", 0.0, 0.5, 0.2155], ["Ga", 0.1667, 0.8333, 0.2155], ["Ga", 0.0, 0.0, 0.2155], ["Ga", 0.1667, 0.3333, 0.2155], ["Ga", 0.3333, 0.6667, 0.2155], ["Ga", 0.3333, 0.1667, 0.2155], ["Ga", 0.5, 0.5, 0.2155], ["Ga", 0.6667, 0.8333, 0.2155], ["Ga", 0.5, 0.0, 0.2155], ["Ga", 0.6667, 0.3333, 0.2155], ["Ga", 0.8333, 0.6667, 0.2155], ["Ga", 0.8333, 0.1667, 0.2155], ["N", 0.1667, 0.6667, 0.2288], ["N", 0.3333, 1.0, 0.2288], ["N", 0.1667, 0.1667, 0.2288], ["N", 0.3333, 0.5, 0.2288], ["N", 0.5, 0.8333, 0.2288], ["N", 0.5, 0.3333, 0.2288], ["N", 0.6667, 0.6667, 0.2288], ["N", 0.8333, 1.0, 0.2288], ["N", 0.6667, 0.1667, 0.2288], ["N", 0.8333, 0.5, 0.2288], ["N", 0.0, 0.8333, 0.2288], ["N", 1.0, 0.3333, 0.2288], ["H", 0.3333, 1.0, 0.25], ["H", 0.1667, 0.1667, 0.25], ["H", 0.3333, 0.5, 0.25], ["H", 0.5, 0.8333, 0.25], ["H", 0.6667, 0.6667, 0.25], ["H", 0.6667, 0.1667, 0.25], ["H", 0.8333, 0.5, 0.25], ["H", 0.0, 0.8333, 0.25], ["H", 1.0, 0.3333, 0.25], ["O", 0.1547, 0.178, 0.9063], ["Ga", 0.5716, 0.3494, 0.8411], ["O", 0.3999, 0.3539, 0.7238], ["O", 0.3181, 0.0149, 0.8108], ["O", 0.2139, 0.3388, 0.9618], ["O", 0.6804, 0.5335, 0.7269], ["O", 0.5086, 0.5073, 0.961], ["Ga", 0.0974, 0.6623, 0.6932], ["O", 0.5711, 0.3247, 0.7666], ["O", 0.1787, 0.6267, 0.8656], ["Ga", 0.3481, 0.5181, 0.9471], ["Ga", 0.1624, 0.8581, 0.8972], ["Ga", 0.9824, 0.9914, 0.8969], ["O", 0.8017, 0.1613, 0.8549], ["O", 0.8282, 0.2696, 0.7665], ["O", 0.8172, 0.195, 0.6186], ["Ga", 0.019, 0.881, 0.6975], ["Ga", 0.8347, 0.2781, 0.6943], ["O", 0.172, 0.6776, 0.8087], ["O", 0.3371, 0.9592, 0.9107], ["Ga", 0.2248, 0.5589, 0.8367], ["Ga", 0.1552, 0.1625, 0.6331], ["Ga", 0.3788, 0.4348, 0.8227], ["Ga", 0.6473, 0.1535, 0.6351], ["O", 0.9491, 0.9627, 0.672], ["O", 0.9596, 0.1438, 0.7795], ["O", 0.9031, 0.9043, 0.8654], ["Ga", 0.2943, 0.5317, 0.7767], ["O", 0.4135, 0.6254, 0.8257], ["Ga", 0.4421, 0.1976, 0.7918], ["O", 0.6274, 0.3029, 0.62], ["O", 0.4739, 0.8946, 0.723], ["O", 0.9292, 0.4107, 0.8142], ["O", 0.8889, 0.7074, 0.6213], ["O", 0.691, 0.8207, 0.6212], ["O", 0.1482, 0.8278, 0.713], ["Ga", 0.5294, 0.6718, 0.6427], ["Ga", 0.3235, 0.0869, 0.8463], ["Ga", 0.555, 0.8201, 0.7447], ["O", 0.2628, 0.4024, 0.8553], ["Ga", 0.497, 0.3439, 0.6355], ["Ga", 0.3506, 0.8032, 0.6385], ["Ga", 0.7223, 0.6519, 0.8116], ["O", 0.2785, 0.507, 0.9118], ["O", 0.1802, 0.426, 0.8077], ["O", 0.3894, 0.0983, 0.7156], ["Ga", 0.0029, 0.3307, 0.7878], ["Ga", 0.3368, 0.3728, 0.6876], ["O", 0.6964, 0.8467, 0.9614], ["Ga", 0.8857, 0.955, 0.7896], ["Ga", 0.1341, 0.5491, 0.8994], ["O", 0.5147, 0.5065, 0.6209], ["Ga", 0.3226, 0.9129, 0.7291], ["O", 0.6613, 0.191, 0.6721], ["O", 0.8043, 0.1557, 0.963], ["O", 0.9783, 0.7149, 0.6732], ["O", 0.5477, 0.6943, 0.7185], ["O", 0.2515, 0.8795, 0.7659], ["Ga", 0.547, 0.2308, 0.6963], ["Ga", 0.7507, 0.3738, 0.7536], ["Ga", 0.9898, 0.3375, 0.6341], ["O", 0.5003, 0.0357, 0.9627], ["O", 0.7045, 0.21, 0.9111], ["O", 0.4659, 0.2103, 0.8694], ["O", 0.1988, 0.2112, 0.6686], ["O", 0.9975, 0.5011, 0.6212], ["Ga", 0.1491, 0.9666, 0.7815], ["O", 0.8322, 0.6429, 0.9596], ["Ga", 0.0124, 0.671, 0.9472], ["O", 0.0465, 0.8994, 0.9179], ["O", 0.581, 0.5144, 0.8321], ["O", 0.6801, 0.6269, 0.7747], ["Ga", 0.0389, 0.6869, 0.6384], ["O", 0.9029, 0.6875, 0.8224], ["Ga", 0.6669, 0.186, 0.9486], ["O", 0.4314, 0.7202, 0.7737], ["O", 0.4019, 0.5456, 0.6725], ["Ga", 0.1216, 0.4554, 0.7207], ["Ga", 0.9802, 0.5926, 0.8021], ["Ga", 0.0004, 0.868, 0.8408], ["O", 0.3294, 0.2009, 0.6188], ["O", 0.7045, 0.2937, 0.7187], ["O", 0.4871, 0.8104, 0.6636], ["O", 0.8759, 0.1524, 0.7142], ["O", 0.2793, 0.1409, 0.7682], ["O", 0.076, 0.6708, 0.9117], ["Ga", 0.8361, 0.6861, 0.7511], ["Ga", 0.6886, 0.6669, 0.7015], ["O", 0.0078, 0.0019, 0.6191], ["Ga", 0.8474, 0.1944, 0.8908], ["O", 0.6623, 0.3376, 0.9637], ["O", 0.3805, 0.6755, 0.6182], ["O", 0.0035, 0.5153, 0.9616], ["O", 0.4964, 0.9177, 0.8133], ["Ga", 0.4122, 0.6982, 0.6939], ["O", 0.8575, 0.7861, 0.7186], ["O", 0.7305, 0.8272, 0.8128], ["O", 0.3994, 0.4461, 0.7805], ["O", 0.0012, 0.0522, 0.9627], ["O", 0.0999, 0.0609, 0.7166], ["O", 0.7363, 0.3881, 0.8612], ["O", 0.3477, 0.6628, 0.963], ["O", 0.0535, 0.9939, 0.8123], ["O", 0.9766, 0.4702, 0.7049], ["O", 0.6125, 0.4333, 0.9116], ["Ga", 0.3239, 0.9808, 0.9468], ["O", 0.691, 0.6969, 0.6647], ["O", 0.3017, 0.1309, 0.9608], ["O", 0.1229, 0.4545, 0.759], ["O", 0.8884, 0.5572, 0.7669], ["O", 0.489, 0.3298, 0.6734], ["O", 0.0243, 0.3514, 0.8951], ["O", 0.3764, 0.2593, 0.8236], ["O", 0.1669, 0.8307, 0.9637], ["Ga", 0.5314, 0.4631, 0.7531], ["Ga", 0.0295, 0.1538, 0.6912], ["Ga", 0.3256, 0.8506, 0.7984], ["O", 0.6081, 0.2433, 0.8159], ["Ga", 0.8305, 0.1181, 0.7504], ["Ga", 0.7733, 0.2812, 0.8349], ["Ga", 0.276, 0.1677, 0.7304], ["O", 0.7217, 0.9367, 0.7618], ["O", 0.1895, 0.6825, 0.6599], ["Ga", 0.1704, 0.1683, 0.9448], ["Ga", 0.5457, 0.7889, 0.8087], ["O", 0.8605, 0.0523, 0.9106], ["O", 0.961, 0.858, 0.7695], ["Ga", 0.826, 0.0096, 0.9478], ["Ga", 0.6275, 0.3035, 0.8925], ["O", 0.1278, 0.3082, 0.6184], ["O", 0.1719, 0.9257, 0.8605], ["O", 0.1668, 0.332, 0.7081], ["O", 0.2487, 0.6408, 0.7133], ["Ga", 0.6594, 0.4925, 0.946], ["O", 0.9572, 0.2642, 0.6684], ["Ga", 0.848, 0.8374, 0.6422], ["O", 0.1998, 0.8245, 0.619], ["O", 0.497, 0.9927, 0.6211], ["Ga", 0.1945, 0.3444, 0.8893]]}, "structure_after_r2scan": {"lattice_angstrom": [[9.567, 5.524, 0.0], [-9.567, 5.524, 0.0], [0.0, 0.0, 48.199]], "sites_fractional": [["Ga", 0.0001, 0.5018, 0.5821], ["Ga", 0.1712, 0.8348, 0.5818], ["Ga", 0.0001, 0.9982, 0.5812], ["Ga", 0.1638, 0.3326, 0.5806], ["Ga", 0.338, 0.6648, 0.5816], ["Ga", 0.3337, 0.1692, 0.5809], ["Ga", 0.5024, 0.5026, 0.5824], ["Ga", 0.6695, 0.8333, 0.5836], ["Ga", 0.4976, 0.9965, 0.5821], ["Ga", 0.6641, 0.3318, 0.5817], ["Ga", 0.8384, 0.6714, 0.584], ["Ga", 0.8299, 0.1663, 0.5808], ["N", 0.1693, 0.6651, 0.5688], ["N", 0.3352, 0.0029, 0.5688], ["N", 0.1657, 0.1666, 0.5681], ["N", 0.3336, 0.4967, 0.5686], ["N", 0.5044, 0.8346, 0.5686], ["N", 0.5006, 0.3357, 0.5684], ["N", 0.6705, 0.6675, 0.5693], ["N", 0.8334, 0.0008, 0.5691], ["N", 0.6625, 0.165, 0.5684], ["N", 0.832, 0.5008, 0.57], ["N", 0.0039, 0.8338, 0.5683], ["N", 0.9974, 0.3345, 0.5684], ["Ga", 0.1672, 0.6664, 0.5285], ["Ga", 0.3337, 0.0003, 0.5283], ["Ga", 0.1664, 0.1664, 0.528], ["Ga", 0.3338, 0.4998, 0.5283], ["Ga", 0.5014, 0.834, 0.5285], ["Ga", 0.5003, 0.3342, 0.5282], ["Ga", 0.6678, 0.6671, 0.5289], ["Ga", 0.8328, 0.9995, 0.5285], ["Ga", 0.6656, 0.1662, 0.5282], ["Ga", 0.8332, 0.5008, 0.5289], ["Ga", 0.0004, 0.833, 0.5283], ["Ga", 0.9996, 0.3339, 0.5281], ["N", 0.0, 0.5, 0.515], ["N", 0.1667, 0.8333, 0.515], ["N", 0.0, 0.0, 0.515], ["N", 0.1667, 0.3333, 0.515], ["N", 0.3333, 0.6667, 0.515], ["N", 0.3333, 0.1667, 0.515], ["N", 0.5, 0.5, 0.515], ["N", 0.6667, 0.8333, 0.515], ["N", 0.5, 0.0, 0.515], ["N", 0.6667, 0.3333, 0.515], ["N", 0.8333, 0.6667, 0.515], ["N", 0.8333, 0.1667, 0.515], ["Ga", 0.0, 0.5, 0.4743], ["Ga", 0.1667, 0.8333, 0.4743], ["Ga", 0.0, 0.0, 0.4743], ["Ga", 0.1667, 0.3333, 0.4743], ["Ga", 0.3333, 0.6667, 0.4743], ["Ga", 0.3333, 0.1667, 0.4743], ["Ga", 0.5, 0.5, 0.4743], ["Ga", 0.6667, 0.8333, 0.4743], ["Ga", 0.5, 0.0, 0.4743], ["Ga", 0.6667, 0.3333, 0.4743], ["Ga", 0.8333, 0.6667, 0.4743], ["Ga", 0.8333, 0.1667, 0.4743], ["N", 0.1667, 0.6667, 0.4611], ["N", 0.3333, 1.0, 0.4611], ["N", 0.1667, 0.1667, 0.4611], ["N", 0.3333, 0.5, 0.4611], ["N", 0.5, 0.8333, 0.4611], ["N", 0.5, 0.3333, 0.4611], ["N", 0.6667, 0.6667, 0.4611], ["N", 0.8333, 1.0, 0.4611], ["N", 0.6667, 0.1667, 0.4611], ["N", 0.8333, 0.5, 0.4611], ["N", 0.0, 0.8333, 0.4611], ["N", 1.0, 0.3333, 0.4611], ["Ga", 0.1667, 0.6667, 0.4205], ["Ga", 0.3333, 1.0, 0.4205], ["Ga", 0.1667, 0.1667, 0.4205], ["Ga", 0.3333, 0.5, 0.4205], ["Ga", 0.5, 0.8333, 0.4205], ["Ga", 0.5, 0.3333, 0.4205], ["Ga", 0.6667, 0.6667, 0.4205], ["Ga", 0.8333, 1.0, 0.4205], ["Ga", 0.6667, 0.1667, 0.4205], ["Ga", 0.8333, 0.5, 0.4205], ["Ga", 0.0, 0.8333, 0.4205], ["Ga", 1.0, 0.3333, 0.4205], ["N", 0.0, 0.5, 0.4072], ["N", 0.1667, 0.8333, 0.4072], ["N", 0.0, 0.0, 0.4072], ["N", 0.1667, 0.3333, 0.4072], ["N", 0.3333, 0.6667, 0.4072], ["N", 0.3333, 0.1667, 0.4072], ["N", 0.5, 0.5, 0.4072], ["N", 0.6667, 0.8333, 0.4072], ["N", 0.5, 0.0, 0.4072], ["N", 0.6667, 0.3333, 0.4072], ["N", 0.8333, 0.6667, 0.4072], ["N", 0.8333, 0.1667, 0.4072], ["Ga", 0.0, 0.5, 0.3666], ["Ga", 0.1667, 0.8333, 0.3666], ["Ga", 0.0, 0.0, 0.3666], ["Ga", 0.1667, 0.3333, 0.3666], ["Ga", 0.3333, 0.6667, 0.3666], ["Ga", 0.3333, 0.1667, 0.3666], ["Ga", 0.5, 0.5, 0.3666], ["Ga", 0.6667, 0.8333, 0.3666], ["Ga", 0.5, 0.0, 0.3666], ["Ga", 0.6667, 0.3333, 0.3666], ["Ga", 0.8333, 0.6667, 0.3666], ["Ga", 0.8333, 0.1667, 0.3666], ["N", 0.1667, 0.6667, 0.3533], ["N", 0.3333, 1.0, 0.3533], ["N", 0.1667, 0.1667, 0.3533], ["N", 0.3333, 0.5, 0.3533], ["N", 0.5, 0.8333, 0.3533], ["N", 0.5, 0.3333, 0.3533], ["N", 0.6667, 0.6667, 0.3533], ["N", 0.8333, 1.0, 0.3533], ["N", 0.6667, 0.1667, 0.3533], ["N", 0.8333, 0.5, 0.3533], ["N", 0.0, 0.8333, 0.3533], ["N", 1.0, 0.3333, 0.3533], ["H", 0.3333, 1.0, 0.3321], ["H", 0.1667, 0.1667, 0.3321], ["H", 0.3333, 0.5, 0.3321], ["H", 0.5, 0.8333, 0.3321], ["H", 0.6667, 0.6667, 0.3321], ["H", 0.6667, 0.1667, 0.3321], ["H", 0.8333, 0.5, 0.3321], ["H", 0.0, 0.8333, 0.3321], ["H", 1.0, 0.3333, 0.3321], ["Ga", 0.0007, 0.5001, 0.9989], ["Ga", 0.1653, 0.8302, 0.0021], ["Ga", 0.9977, 0.0021, 0.0006], ["Ga", 0.1696, 0.3333, 0.9999], ["Ga", 0.3327, 0.6671, 0.9997], ["Ga", 0.3306, 0.1637, 0.9997], ["Ga", 0.4981, 0.5005, 0.0001], ["Ga", 0.6653, 0.8323, 0.9986], ["Ga", 0.5002, 0.0005, 0.001], ["Ga", 0.6667, 0.3354, 0.0022], ["Ga", 0.8309, 0.6643, 0.999], ["Ga", 0.8321, 0.1668, 0.0016], ["N", 0.1666, 0.6651, 0.0141], ["N", 0.3324, 0.9994, 0.0136], ["N", 0.1667, 0.1657, 0.0135], ["N", 0.3333, 0.4995, 0.0137], ["N", 0.5009, 0.835, 0.013], ["N", 0.496, 0.3315, 0.0129], ["N", 0.6662, 0.6656, 0.0127], ["N", 0.8317, 0.0001, 0.0139], ["N", 0.6659, 0.1679, 0.0141], ["N", 0.8339, 0.5011, 0.0138], ["N", 0.9964, 0.8329, 0.0124], ["N", 0.0018, 0.3331, 0.0124], ["Ga", 0.1669, 0.6659, 0.054], ["Ga", 0.3336, 0.0003, 0.0541], ["Ga", 0.1668, 0.1669, 0.0539], ["Ga", 0.3335, 0.5001, 0.0538], ["Ga", 0.5005, 0.8333, 0.0535], ["Ga", 0.499, 0.3333, 0.0538], ["Ga", 0.6671, 0.667, 0.0534], ["Ga", 0.8328, 0.9995, 0.0539], ["Ga", 0.6666, 0.1667, 0.0544], ["Ga", 0.8344, 0.501, 0.0539], ["Ga", 0.9988, 0.8331, 0.0536], ["Ga", 0.0009, 0.3341, 0.0534], ["N", 0.0, 0.5, 0.0672], ["N", 0.1667, 0.8333, 0.0672], ["N", 0.0, 0.0, 0.0672], ["N", 0.1667, 0.3333, 0.0672], ["N", 0.3333, 0.6667, 0.0672], ["N", 0.3333, 0.1667, 0.0672], ["N", 0.5, 0.5, 0.0672], ["N", 0.6667, 0.8333, 0.0672], ["N", 0.5, 0.0, 0.0672], ["N", 0.6667, 0.3333, 0.0672], ["N", 0.8333, 0.6667, 0.0672], ["N", 0.8333, 0.1667, 0.0672], ["Ga", 0.0, 0.5, 0.1078], ["Ga", 0.1667, 0.8333, 0.1078], ["Ga", 0.0, 0.0, 0.1078], ["Ga", 0.1667, 0.3333, 0.1078], ["Ga", 0.3333, 0.6667, 0.1078], ["Ga", 0.3333, 0.1667, 0.1078], ["Ga", 0.5, 0.5, 0.1078], ["Ga", 0.6667, 0.8333, 0.1078], ["Ga", 0.5, 0.0, 0.1078], ["Ga", 0.6667, 0.3333, 0.1078], ["Ga", 0.8333, 0.6667, 0.1078], ["Ga", 0.8333, 0.1667, 0.1078], ["N", 0.1667, 0.6667, 0.121], ["N", 0.3333, 1.0, 0.121], ["N", 0.1667, 0.1667, 0.121], ["N", 0.3333, 0.5, 0.121], ["N", 0.5, 0.8333, 0.121], ["N", 0.5, 0.3333, 0.121], ["N", 0.6667, 0.6667, 0.121], ["N", 0.8333, 1.0, 0.121], ["N", 0.6667, 0.1667, 0.121], ["N", 0.8333, 0.5, 0.121], ["N", 0.0, 0.8333, 0.121], ["N", 1.0, 0.3333, 0.121], ["Ga", 0.1667, 0.6667, 0.1617], ["Ga", 0.3333, 1.0, 0.1617], ["Ga", 0.1667, 0.1667, 0.1617], ["Ga", 0.3333, 0.5, 0.1617], ["Ga", 0.5, 0.8333, 0.1617], ["Ga", 0.5, 0.3333, 0.1617], ["Ga", 0.6667, 0.6667, 0.1617], ["Ga", 0.8333, 1.0, 0.1617], ["Ga", 0.6667, 0.1667, 0.1617], ["Ga", 0.8333, 0.5, 0.1617], ["Ga", 0.0, 0.8333, 0.1617], ["Ga", 1.0, 0.3333, 0.1617], ["N", 0.0, 0.5, 0.1749], ["N", 0.1667, 0.8333, 0.1749], ["N", 0.0, 0.0, 0.1749], ["N", 0.1667, 0.3333, 0.1749], ["N", 0.3333, 0.6667, 0.1749], ["N", 0.3333, 0.1667, 0.1749], ["N", 0.5, 0.5, 0.1749], ["N", 0.6667, 0.8333, 0.1749], ["N", 0.5, 0.0, 0.1749], ["N", 0.6667, 0.3333, 0.1749], ["N", 0.8333, 0.6667, 0.1749], ["N", 0.8333, 0.1667, 0.1749], ["Ga", 0.0, 0.5, 0.2155], ["Ga", 0.1667, 0.8333, 0.2155], ["Ga", 0.0, 0.0, 0.2155], ["Ga", 0.1667, 0.3333, 0.2155], ["Ga", 0.3333, 0.6667, 0.2155], ["Ga", 0.3333, 0.1667, 0.2155], ["Ga", 0.5, 0.5, 0.2155], ["Ga", 0.6667, 0.8333, 0.2155], ["Ga", 0.5, 0.0, 0.2155], ["Ga", 0.6667, 0.3333, 0.2155], ["Ga", 0.8333, 0.6667, 0.2155], ["Ga", 0.8333, 0.1667, 0.2155], ["N", 0.1667, 0.6667, 0.2288], ["N", 0.3333, 1.0, 0.2288], ["N", 0.1667, 0.1667, 0.2288], ["N", 0.3333, 0.5, 0.2288], ["N", 0.5, 0.8333, 0.2288], ["N", 0.5, 0.3333, 0.2288], ["N", 0.6667, 0.6667, 0.2288], ["N", 0.8333, 1.0, 0.2288], ["N", 0.6667, 0.1667, 0.2288], ["N", 0.8333, 0.5, 0.2288], ["N", 0.0, 0.8333, 0.2288], ["N", 1.0, 0.3333, 0.2288], ["H", 0.3333, 1.0, 0.25], ["H", 0.1667, 0.1667, 0.25], ["H", 0.3333, 0.5, 0.25], ["H", 0.5, 0.8333, 0.25], ["H", 0.6667, 0.6667, 0.25], ["H", 0.6667, 0.1667, 0.25], ["H", 0.8333, 0.5, 0.25], ["H", 0.0, 0.8333, 0.25], ["H", 1.0, 0.3333, 0.25], ["O", 0.1499, 0.1732, 0.9065], ["Ga", 0.5691, 0.3456, 0.8414], ["O", 0.3986, 0.3513, 0.7244], ["O", 0.3167, 0.0112, 0.8115], ["O", 0.2105, 0.3353, 0.9617], ["O", 0.6786, 0.5308, 0.7274], ["O", 0.5059, 0.5036, 0.9608], ["Ga", 0.0967, 0.6608, 0.6936], ["O", 0.5689, 0.3206, 0.7671], ["O", 0.1782, 0.6231, 0.8661], ["Ga", 0.3449, 0.5143, 0.9471], ["Ga", 0.1582, 0.8527, 0.8973], ["Ga", 0.9779, 0.9861, 0.8972], ["O", 0.8, 0.1576, 0.8549], ["O", 0.8276, 0.2675, 0.767], ["O", 0.815, 0.1933, 0.6186], ["Ga", 0.0182, 0.88, 0.698], ["Ga", 0.833, 0.2755, 0.6949], ["O", 0.1707, 0.675, 0.8094], ["O", 0.3329, 0.957, 0.9106], ["Ga", 0.2245, 0.5567, 0.8371], ["Ga", 0.1526, 0.1601, 0.6336], ["Ga", 0.3774, 0.4323, 0.8231], ["Ga", 0.6453, 0.1505, 0.6354], ["O", 0.9468, 0.9606, 0.6725], ["O", 0.9595, 0.1414, 0.7804], ["O", 0.9, 0.9004, 0.8657], ["Ga", 0.2935, 0.5295, 0.7771], ["O", 0.413, 0.6232, 0.8262], ["Ga", 0.4398, 0.1941, 0.7923], ["O", 0.6236, 0.2984, 0.6199], ["O", 0.4736, 0.8938, 0.7238], ["O", 0.9274, 0.4081, 0.8146], ["O", 0.8875, 0.7054, 0.6215], ["O", 0.6897, 0.8172, 0.6212], ["O", 0.1492, 0.8276, 0.713], ["Ga", 0.5281, 0.6691, 0.6431], ["Ga", 0.3213, 0.084, 0.8466], ["Ga", 0.5547, 0.8185, 0.7452], ["O", 0.2614, 0.3997, 0.8557], ["Ga", 0.4944, 0.3406, 0.6358], ["Ga", 0.3485, 0.8005, 0.6389], ["Ga", 0.721, 0.6489, 0.812], ["O", 0.2748, 0.5018, 0.9119], ["O", 0.1793, 0.4238, 0.8081], ["O", 0.3887, 0.0966, 0.716], ["Ga", 0.0023, 0.3284, 0.7883], ["Ga", 0.3351, 0.3708, 0.6882], ["O", 0.691, 0.8429, 0.9615], ["Ga", 0.8849, 0.9524, 0.7902], ["Ga", 0.1302, 0.5432, 0.8996], ["O", 0.5129, 0.5035, 0.6211], ["Ga", 0.322, 0.9119, 0.7298], ["O", 0.6605, 0.1908, 0.6722], ["O", 0.8002, 0.1512, 0.963], ["O", 0.9777, 0.714, 0.6736], ["O", 0.5476, 0.6932, 0.719], ["O", 0.2503, 0.8767, 0.7665], ["Ga", 0.5462, 0.2295, 0.6967], ["Ga", 0.7489, 0.3706, 0.7541], ["Ga", 0.9871, 0.3347, 0.6345], ["O", 0.4962, 0.0316, 0.9625], ["O", 0.6999, 0.2035, 0.911], ["O", 0.4623, 0.2069, 0.8698], ["O", 0.1966, 0.2099, 0.669], ["O", 0.9948, 0.4982, 0.6213], ["Ga", 0.1477, 0.9636, 0.7822], ["O", 0.8297, 0.6388, 0.9596], ["Ga", 0.0099, 0.6663, 0.9473], ["O", 0.042, 0.8937, 0.918], ["O", 0.5796, 0.511, 0.8324], ["O", 0.6786, 0.6239, 0.7752], ["Ga", 0.0367, 0.6838, 0.6388], ["O", 0.9014, 0.6837, 0.8228], ["Ga", 0.6629, 0.1812, 0.9485], ["O", 0.4318, 0.7177, 0.7743], ["O", 0.4012, 0.5437, 0.673], ["Ga", 0.1205, 0.4546, 0.7212], ["Ga", 0.9793, 0.5899, 0.8024], ["Ga", 0.9974, 0.8636, 0.8412], ["O", 0.3265, 0.1991, 0.619], ["O", 0.7029, 0.2913, 0.7192], ["O", 0.4855, 0.8078, 0.6637], ["O", 0.8751, 0.151, 0.715], ["O", 0.2776, 0.1373, 0.7687], ["O", 0.0726, 0.6656, 0.9118], ["Ga", 0.8349, 0.6836, 0.7515], ["Ga", 0.688, 0.6653, 0.702], ["O", 0.006, 0.9996, 0.6194], ["Ga", 0.843, 0.1884, 0.8908], ["O", 0.6603, 0.3341, 0.9634], ["O", 0.3799, 0.6742, 0.6184], ["O", 0.0003, 0.5107, 0.9617], ["O", 0.4956, 0.9155, 0.8136], ["Ga", 0.4125, 0.6969, 0.6943], ["O", 0.857, 0.7839, 0.7191], ["O", 0.73, 0.8243, 0.8134], ["O", 0.3983, 0.4438, 0.781], ["O", 0.9966, 0.0471, 0.9627], ["O", 0.0985, 0.0592, 0.7172], ["O", 0.7343, 0.3843, 0.8615], ["O", 0.3435, 0.6589, 0.9628], ["O", 0.0521, 0.991, 0.813], ["O", 0.9752, 0.4684, 0.7052], ["O", 0.6113, 0.43, 0.9115], ["Ga", 0.3201, 0.9776, 0.9467], ["O", 0.6896, 0.6946, 0.6652], ["O", 0.2976, 0.1274, 0.9608], ["O", 0.1221, 0.4522, 0.7595], ["O", 0.8867, 0.5542, 0.7673], ["O", 0.4865, 0.3265, 0.6736], ["O", 0.0196, 0.3458, 0.8951], ["O", 0.3737, 0.2561, 0.824], ["O", 0.1649, 0.8259, 0.9637], ["Ga", 0.5299, 0.4596, 0.7536], ["Ga", 0.0279, 0.1521, 0.6919], ["Ga", 0.3243, 0.8475, 0.7989], ["O", 0.6064, 0.2399, 0.8162], ["Ga", 0.8311, 0.1162, 0.7512], ["Ga", 0.7714, 0.2781, 0.8351], ["Ga", 0.2746, 0.1654, 0.731], ["O", 0.7216, 0.9344, 0.7623], ["O", 0.1875, 0.6795, 0.6602], ["Ga", 0.1655, 0.164, 0.9449], ["Ga", 0.5455, 0.7869, 0.8093], ["O", 0.8554, 0.0463, 0.9107], ["O", 0.9597, 0.8555, 0.77], ["Ga", 0.8215, 0.0048, 0.9479], ["Ga", 0.6243, 0.2987, 0.8926], ["O", 0.124, 0.3045, 0.6185], ["O", 0.1689, 0.9231, 0.861], ["O", 0.1649, 0.3311, 0.7085], ["O", 0.2482, 0.6393, 0.7134], ["Ga", 0.6568, 0.489, 0.9459], ["O", 0.9552, 0.2619, 0.6688], ["Ga", 0.8463, 0.8348, 0.6428], ["O", 0.197, 0.8207, 0.6191], ["O", 0.4957, 0.9896, 0.6212], ["Ga", 0.1903, 0.3399, 0.8894]]}, "definitions": "The barrier for holes is the channel's valence edge less the insulator's, and that for electrons is the insulator's conduction edge less the channel's. By our own rule, the glass's valence edge passes over one filled level for every 20 anions, which in oxides usually puts it 0.2 to 0.7 eV under the highest, and with nitrogen can put it further. Its conduction edge passes over up to as many empty levels that are spread over fewer than ten atoms.", "notes_on_the_results": {"known_limit": "Against 12 measured cases on GaN and SiC, ten of this method's conduction edges were within about 0.8 eV, as often high as low. MgO's was about 3 eV too low, and that of an oxide of Al and Ti 1.5 eV too high. So a change in the barrier for electrons between insulators was no better than predicting none. "}, "run_times": ["r²SCAN and HSE06 on the channel's crystal (4 atoms): 11 s on 16 vCPUs (Intel Xeon).", "melt, quench and vibrations of the glass with PET-MAD, 6 runs (125 atoms): 2,142 to 2,286 s each on 4 vCPUs (AMD EPYC).", "r²SCAN relaxation of the glass in the DFT code, 6 runs (125 atoms): 135 to 645 s each on 16 vCPUs (AMD EPYC, Intel Xeon).", "levels of the glass in the DFT code, once with HSE06 and twice with dielectric-dependent PBE0, 6 runs (125 atoms): 434 to 827 s each on 16 vCPUs (AMD EPYC).", "melt and quench of the insulator on the channel with PET-MAD, 10 runs (307 atoms): 1,399 to 2,267 s each on 16 vCPUs (AMD EPYC).", "r²SCAN relaxation of the stack in the DFT code, 10 runs (397 atoms): 241 to 685 s each on 16 vCPUs (AMD EPYC, Intel Xeon)."]}